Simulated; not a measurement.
{"formula": "Sr2CrN3", "space_group": "P-1", "property": "doping limits", "method": {"name": "r²SCAN supercells of the charged native defects, at one k-point, corrected for their size, and set against HSE06's band edges", "program": "VASP 6.6.1, with our DFT code for the band edges and the permittivity, and pydefect 0.10.1 for the correction", "known_error": "Where two crystals' limits differed by 0.75 eV or more, the one with the lower value had reached the higher measured carrier density in 26 of 26 p-type pairs, mostly against three oxides, and 36 of 47 n-type ones, and in wide gaps the limits can be too hopeful by 0.7 eV or more."}, "notes": ["The limits are from vacancies of Sr, Cr and N; the vacancy of a whole Cr₂N₆ group; interstitial Sr, Cr and N; the antisites Sr on Cr, Sr on N, Cr on Sr, Cr on N, N on Sr and N on Cr. Net charges are in brackets, with any spin. The elements' usual charges are no guide here, so each is taken with its electrons paired at growing charges of both signs, up to one that is too great for it, and beyond 4 only as far as its ions' full charges lead. One that involves only Sr keeps its usual charge, though. Unpaired electrons are tried where one of those states has a level for them. A listed state needn't be the defect's stable one anywhere in the gap, and at a high charge may include carriers that the host traps beside it. A defect that rebuilds its bonds in a way that wasn't calculated may cost less, which would make a limit too hopeful. No group was calculated as an interstitial. The supercell has 60 atoms, and its images lie 9.5 Å apart. There, at one mean-value k-point, away from Γ, VASP relaxed 206 defect structures with PBEsol, and then, with r²SCAN, each defect's best at each charge that it held. A relaxation stops, often at its first step in the second functional, once it is predicted to gain under 4 meV more in the first or 8 meV in the second, and that gain is counted. One that runs out of steps may have up to 50 meV left. The size correction (after Kumagai and Oba) uses a static permittivity of 14.7 to 16.5 by axis.", "A limit is the Fermi level at which the first of these native defects costs nothing, and says nothing of whether a dopant dissolves or is shallow."], "caution": "Some of these results are doubtful; see the notes after them.", "structure": {"cell": {"a": 5.716, "b": 5.952, "c": 6.644, "alpha": 72.94, "beta": 67.99, "gamma": 64.38}, "sites": [["Sr", "2i", 0.0839, 0.1851, 0.1699], ["Sr", "2i", 0.3416, 0.557, 0.3032], ["Cr", "2i", 0.3617, 0.0575, 0.6819], ["N", "2i", 0.1327, 0.3542, 0.7372], ["N", "2i", 0.3089, 0.9163, 0.4923], ["N", "2i", 0.4003, 0.8377, 0.909]], "relaxed_in": "r²SCAN", "starting_structure": "a measured one from the Crystallography Open Database"}, "values": {"host_band_gap_eV": 1.95, "p_type_limit_above_valence_band_eV": -0.41, "n_type_limit_below_conduction_band_eV": -0.55, "growth_for_these_limits": "the best for each doping", "are_only_lower_bounds": true}, "ground_state": {"method": "r²SCAN", "program": "our DFT code", "energy_above_hull_meV_per_atom": 0, "magnetic_order": "none"}, "notes_on_the_results": {"notes": ["Aligned by the mean electrostatic potential, HSE06's valence-band top lies 0.69 eV below r²SCAN's, and its conduction-band bottom 0.34 eV above r²SCAN's, whose gap is 0.93 eV with the supercell's settings. The chemical potentials are bounded by the crystal's competing phases, calculated in our DFT code with r²SCAN at 0 K, and by N₂ at 1000 K and 1 bar, with free energies from CODATA and the NIST-JANAF tables. Any lower form of its own formula is ignored.", "p-type limit: −0.41 eV, counted from the valence-band top into the gap, and so inside the band. Only with the Fermi level there would the Cr₂N₆ vacancy (6+) cost nothing. This is in the growth that favours p-type doping most, with chemical potentials, counted from the elements at 0 K, of −1.39 eV for Sr, −0.69 eV for Cr and −1.03 eV for N, in equilibrium with N₂ gas at 1000 K and 1 bar and solid CrN from the Materials Project.", "In that growth, with the Fermi level at the valence-band top, the formation energies, in the order in which the donors would pin it, are 2.48 eV for the Cr₂N₆ vacancy (6+), 0.59 eV for the N vacancy (+), 2.71 eV for interstitial Cr (4+), 2.35 eV for interstitial Cr (3+, spin 1/2), 1.83 eV for interstitial Cr (2+, spin 2), 2.04 eV for Cr on Sr (2+), 3.44 eV for Sr on N (3+), 2.52 eV for interstitial Sr (2+), 1.43 eV for interstitial N (+), 4.78 eV for Cr on N (3+), 1.68 eV for Cr on Sr (+, spin 3/2), 3.90 eV for Cr on N (2+, spin 3/2), 4.17 eV for Sr on N (2+, spin 1/2), 2.82 eV for interstitial Cr (+, spin 5/2), 4.40 eV for N on Cr (+), 4.60 eV for Cr on N (+, spin 1) and 6.22 eV for Sr on N (+). Where a defect costs more at a greater charge, by these energies it never takes that charge with the Fermi level in the gap. For Cr on N (5+) there is only a rough estimate from PBEsol, by which it would pin the Fermi level later. Around the Cr₂N₆ vacancy (6+), its 6 nearest Sr (at first 3.04 to 3.67 Å away) move about 0.15 Å outwards, counted from where the group's middle was.", "n-type limit: −0.55 eV, counted from the conduction-band bottom into the gap, and so inside the band. Only with the Fermi level there would the Sr vacancy (2−) cost nothing. This is in the growth that favours n-type doping most, with chemical potentials, counted from the elements at 0 K, of −0.31 eV for Sr, 0.00 eV for Cr and −1.98 eV for N, in equilibrium with elemental Cr and solid Sr₃CrN₃ from the Materials Project.", "In that growth, with the Fermi level at the conduction-band bottom, the formation energies, in the order in which the acceptors would pin it, are 1.10 eV for the Sr vacancy (2−), 0.76 eV for the N vacancy (−), 4.61 eV for the Cr vacancy (4−), 3.72 eV for N on Sr (3−), 4.47 eV for interstitial N (3−), 4.63 eV for the Cr vacancy (3−, spin 1/2), 4.09 eV for Cr on Sr (2−), 2.05 eV for the Sr vacancy (−, spin 1/2), 2.14 eV for Cr on Sr (−, spin 5/2), 2.25 eV for interstitial N (−), 4.52 eV for N on Sr (2−, spin 1/2), 4.70 eV for Sr on Cr (2−), 3.79 eV for Cr on N (−, spin 2), 5.81 eV for N on Cr (−) and 6.94 eV for N on Sr (−). Where a defect costs more at a greater charge, by these energies it never takes that charge with the Fermi level in the gap. Around the Sr vacancy (2−), its 7 nearest N (at first 2.63 to 3.17 Å away) move by 0.1 to 0.3 Å outwards.", "The Cr vacancy (2+), the Cr vacancy (+), the N vacancy (3+), the N vacancy (2+), interstitial Cr (6+), interstitial Cr (5+), interstitial N (3+), interstitial N (2+), Sr on Cr (2+), Sr on Cr (+), Sr on N (5+), Sr on N (4+), Cr on Sr (4+), Cr on Sr (3+), Cr on N (7+), Cr on N (6+), N on Sr (+), N on Cr (3+), N on Cr (2+) and the Cr vacancy (2−) are left out, since each doesn't hold that charge here, and takes electrons from the valence band or from distant atoms. The Cr₂N₆ vacancy (2+), the Cr₂N₆ vacancy (4+), the Cr vacancy (6−), the Cr vacancy (5−), the N vacancy (3−), the N vacancy (2−), the Cr₂N₆ vacancy (2−), the Cr₂N₆ vacancy (−), interstitial Cr (2−), interstitial Cr (−), interstitial N (2−), Sr on Cr (4−), Sr on Cr (3−), Sr on N (−), Cr on Sr (4−), Cr on Sr (3−), Cr on N (3−), Cr on N (2−), N on Sr (5−), N on Sr (4−), N on Cr (3−) and N on Cr (2−) are left out, since each doesn't hold that charge here, and gives electrons to the conduction band or to distant atoms. Whether a defect holds a charge was tested only in PBEsol or r²SCAN, so a state that is left out might be held with the Fermi level between r²SCAN's band edge and HSE06's. Both limits lie beyond r²SCAN's own band edges, so such a state could pin the Fermi level sooner. A hole or an electron in a wide orbital that is made of a band's own states is taken to move with that band's edge from r²SCAN to HSE06. The formation energies above include that change, which is 0.67 eV for Cr on Sr (2−), 0.34 eV for Cr on N (−, spin 2) and 1.38 eV for N on Sr (−).", "A self-trapped hole in the perfect crystal, which isn't counted here, costs nothing with the Fermi level 0.28 eV above the valence-band top, so by this method it pins the Fermi level there first.", "The remaining notes are on the crystal's structure and ground state.", "At its size, the gap in r²SCAN is typically 20 to 40% too narrow, by our tests, and can be under half the real one."]}, "run_times": {"this_property": ["Our DFT code, r²SCAN single point (12 atoms, 48 k-points): 9 s on 4 vCPUs (AMD EPYC).", "Our DFT code, HSE06 single point with band energies (12 atoms, 100 k-points, bands at 6 k-points): 2.6 min on 16 vCPUs (AMD EPYC).", "Our DFT code, r²SCAN single point with band energies (12 atoms, 100 k-points, bands at 4 k-points): 16 s on 4 vCPUs (AMD EPYC).", "Our DFT code, r²SCAN DFPT Γ-point phonons, permittivity and Born charges with their ground state (12 atoms, 120 k-points, further k-points of its own for the field's response): 59 s on 16 vCPUs (AMD EPYC).", "pydefect, finite-size charge corrections, 253 runs: 2 to 4 s each on 4 vCPUs, summing to 8.8 min.", "Its runs, timed or not, include those on the perfect crystal, and any on an element, but not those behind its hull of competing phases."]}}